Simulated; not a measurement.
{"material": "amorphous Al₀.₇Si₀.₃O₁.₆₅ on InP", "family": "amorphous insulators on silicon, germanium and other cubic channels", "design": {"channel": "InP", "host": "Al", "guest": "Si", "share": 0.3, "nitrogen": 0}, "what": "one cell of amorphous Al₀.₇Si₀.₃O₁.₆₅", "formula": "Al32O76Si14", "method": "Quenched from the melt with the learned potential PET-MAD, which also gave the vibrations, and relaxed with its cell in r²SCAN (our DFT code). The gap with vibrations is from one snapshot, so its difference from the gap at rest is noisy. A gap is at Γ. It passes over one filled level for every 20 anions, and up to as many empty ones that are spread over fewer than ten atoms. Our DFT code is version 0.2.0, and VASP is version 6.6.1, in our patched build r10. PET-MAD gives forces in two ways, as the gradient of its energy and by a quicker direct prediction, which needn't agree with it. This cell was quenched with the gradient, and the glasses in the method's own check against measurements with the direct forces. The optical permittivity is from r²SCAN in VASP.", "check_against_measurements": {"summary": "This method failed its check, against internal photoemission from one group on 12 channels and photoemission from seven groups on silicon. Between channels, a change in the insulator's conduction edge over the channel's valence edge was 0.68 eV off (root mean square), where 0.5 was allowed and predicting no change gives 0.70. A change of insulator was 0.69 eV off for electrons, against 0.64, and 0.87 for holes, against 0.92. Without silica, both were about twice as far off as predicting no change. Against internal photoemission, the conduction edges of insulators other than silica lay 0.5 eV too low on silicon, on average, and 0.5 eV too high on germanium. Barriers for holes were 0.7 eV too high on average, and Al₂O₃'s and HfO₂'s on silicon 0.9 to 2.3 eV too high. Nine of the alloy channels weren't compared, SiGe among them. The channel's gap, which the barrier for electrons subtracts, is unchecked, as are the density, the permittivity and the bonds.", "properties": {}}, "caveats": ["By our own rule, a cell is partly crystallised if its cations' strongest Bragg peak is over half a perfect crystal's. Glassy ones have 0.15 to 0.4 of it, and some lie between.", "The hybrid's gaps of these glasses can miss those of real films by about 2 eV either way. Silica's is 9.9 eV against a measured 8.9 (Afanas'ev and Stesmans, 2000)."], "quench_ps": 14.4, "partly_crystallised": false, "density_g_cm3": 2.527, "optical_permittivity_zz": 2.399, "gap_ev": {"r2scan": 4.365, "hse06": 5.464, "dielectric_dependent_pbe0": 7.909, "dielectric_dependent_pbe0_with_vibrations": 7.75}, "cations": {"Al": {"anions_around": 4.188, "median_bond_angstrom": 1.783}, "Si": {"anions_around": 4.0, "median_bond_angstrom": 1.623}}, "largest_force_left_ev_angstrom": 0.032, "structure_from_learned_potential": {"lattice_angstrom": [[11.749, 0.0, 0.0], [0.0, 11.749, 0.0], [0.0, 0.0, 11.749]], "sites_fractional": [["O", 0.372, 0.16, 0.7972], ["O", 0.7953, 0.6269, 0.1147], ["O", 0.8898, 0.4975, 0.9234], ["O", 0.1335, 0.3732, 0.1108], ["Al", 0.7303, 0.7137, 0.8425], ["O", 0.0348, 0.6075, 0.0797], ["O", 0.8433, 0.1268, 0.8614], ["Al", 0.1329, 0.6262, 0.3949], ["Al", 0.6511, 0.9425, 0.2311], ["Si", 0.3549, 0.0811, 0.4528], ["O", 0.8422, 0.1672, 0.4497], ["O", 0.0152, 0.0695, 0.6595], ["O", 0.1624, 0.5379, 0.2726], ["Al", 0.9528, 0.122, 0.9588], ["O", 0.4263, 0.5822, 0.9021], ["Al", 0.141, 0.411, 0.3567], ["O", 0.9209, 0.0013, 0.0417], ["Si", 0.5222, 0.8776, 0.4657], ["O", 0.4346, 0.9798, 0.4895], ["Al", 0.5509, 0.2495, 0.5149], ["O", 0.5352, 0.3804, 0.4169], ["O", 0.6184, 0.8891, 0.5649], ["O", 0.4553, 0.761, 0.4875], ["Al", 0.9839, 0.4828, 0.5762], ["O", 0.3984, 0.5499, 0.5022], ["O", 0.2723, 0.0946, 0.5757], ["Al", 0.7988, 0.7763, 0.1843], ["O", 0.1265, 0.3783, 0.8618], ["O", 0.4263, 0.4401, 0.214], ["O", 0.0762, 0.1208, 0.428], ["Al", 0.9181, 0.0031, 0.1947], ["Al", 0.5172, 0.491, 0.5595], ["O", 0.9993, 0.2408, 0.0307], ["O", 0.6019, 0.0613, 0.1629], ["Al", 0.7736, 0.5568, 0.2461], ["Al", 0.3401, 0.0353, 0.7213], ["O", 0.8116, 0.1937, 0.6709], ["O", 0.2061, 0.5896, 0.8592], ["Al", 0.1425, 0.5221, 0.1247], ["O", 0.5723, 0.4436, 0.0272], ["Si", 0.4864, 0.1999, 0.8576], ["O", 0.4912, 0.6593, 0.1085], ["O", 0.9308, 0.343, 0.5458], ["O", 0.8936, 0.6032, 0.5274], ["Si", 0.42, 0.3988, 0.7248], ["O", 0.2889, 0.4283, 0.7241], ["Si", 0.5553, 0.4164, 0.1573], ["O", 0.6558, 0.541, 0.5203], ["Al", 0.5461, 0.4964, 0.8877], ["O", 0.9631, 0.9326, 0.8184], ["Al", 0.9587, 0.2053, 0.3742], ["Al", 0.9454, 0.8639, 0.9673], ["O", 0.9455, 0.146, 0.2343], ["O", 0.4655, 0.3379, 0.6094], ["O", 0.3882, 0.1405, 0.1688], ["O", 0.0334, 0.3188, 0.3094], ["Al", 0.0537, 0.7979, 0.2165], ["Al", 0.8932, 0.7188, 0.4276], ["O", 0.7448, 0.7205, 0.6902], ["O", 0.1077, 0.8787, 0.9478], ["O", 0.8655, 0.7388, 0.9196], ["O", 0.2783, 0.5731, 0.0732], ["O", 0.8167, 0.457, 0.3453], ["O", 0.5109, 0.5061, 0.7165], ["Al", 0.5782, 0.749, 0.0426], ["Si", 0.2227, 0.8559, 0.0318], ["O", 0.6639, 0.8244, 0.1349], ["O", 0.7006, 0.321, 0.5167], ["O", 0.5966, 0.1257, 0.5691], ["Si", 0.3636, 0.6686, 0.4426], ["O", 0.62, 0.7782, 0.9088], ["O", 0.5634, 0.2792, 0.1871], ["Al", 0.4061, 0.3406, 0.3428], ["Al", 0.0488, 0.2543, 0.1726], ["Al", 0.3883, 0.5901, 0.1834], ["O", 0.4682, 0.9695, 0.7196], ["O", 0.5098, 0.1777, 0.9904], ["O", 0.9365, 0.8058, 0.1195], ["O", 0.8013, 0.93, 0.2473], ["O", 0.025, 0.7206, 0.3449], ["O", 0.0745, 0.5089, 0.6903], ["O", 0.6378, 0.4874, 0.2444], ["Al", 0.7561, 0.8518, 0.6084], ["Al", 0.9062, 0.6149, 0.0112], ["O", 0.3685, 0.659, 0.307], ["Al", 0.1365, 0.2947, 0.9761], ["Si", 0.5192, 0.161, 0.1263], ["O", 0.2652, 0.3406, 0.3682], ["O", 0.7552, 0.9724, 0.6998], ["O", 0.6873, 0.5637, 0.859], ["Si", 0.8214, 0.2582, 0.5492], ["O", 0.4755, 0.3439, 0.8429], ["O", 0.3047, 0.7688, 0.9628], ["O", 0.2717, 0.0325, 0.3579], ["O", 0.2104, 0.9657, 0.7584], ["O", 0.8267, 0.4906, 0.7022], ["O", 0.2551, 0.2093, 0.9994], ["O", 0.1622, 0.1395, 0.1843], ["O", 0.0447, 0.9443, 0.2607], ["Al", 0.6839, 0.4317, 0.4067], ["Al", 0.7384, 0.2143, 0.8006], ["Al", 0.5978, 0.0177, 0.6671], ["Si", 0.3077, 0.6292, 0.9439], ["O", 0.7298, 0.3497, 0.8502], ["O", 0.1823, 0.7976, 0.1473], ["O", 0.7966, 0.6941, 0.3136], ["O", 0.0855, 0.5002, 0.4639], ["O", 0.6028, 0.1532, 0.7955], ["O", 0.8584, 0.8336, 0.5085], ["O", 0.2325, 0.7003, 0.4705], ["Al", 0.1207, 0.0921, 0.5667], ["Al", 0.8829, 0.0498, 0.7295], ["O", 0.2732, 0.9835, 0.0542], ["O", 0.4289, 0.1963, 0.42], ["Al", 0.768, 0.5918, 0.61], ["Si", 0.2725, 0.1174, 0.0961], ["Al", 0.1383, 0.0514, 0.3064], ["Si", 0.7927, 0.4692, 0.8346], ["Si", 0.1695, 0.4784, 0.7809], ["Si", 0.0985, 0.9769, 0.8342], ["O", 0.5758, 0.8917, 0.343], ["O", 0.0831, 0.1005, 0.8893]]}, "structure_after_r2scan": {"lattice_angstrom": [[11.639, -0.208, -0.056], [-0.208, 11.725, 0.128], [-0.056, 0.128, 11.912]], "sites_fractional": [["O", 0.3725, 0.1558, 0.797], ["O", 0.7906, 0.6283, 0.1169], ["O", 0.8898, 0.5016, 0.9309], ["O", 0.1321, 0.3761, 0.1127], ["Al", 0.7292, 0.713, 0.8407], ["O", 0.0311, 0.6133, 0.0894], ["O", 0.847, 0.1264, 0.8582], ["Al", 0.1318, 0.6264, 0.3903], ["Al", 0.6522, 0.9431, 0.2246], ["Si", 0.3551, 0.0774, 0.4535], ["O", 0.8427, 0.1726, 0.4533], ["O", 0.0128, 0.0732, 0.6548], ["O", 0.1585, 0.5367, 0.273], ["Al", 0.9578, 0.1212, 0.9544], ["O", 0.4273, 0.5868, 0.9028], ["Al", 0.1361, 0.4097, 0.3599], ["O", 0.9218, 0.9997, 0.0368], ["Si", 0.5243, 0.8794, 0.4601], ["O", 0.4344, 0.9756, 0.4871], ["Al", 0.548, 0.2524, 0.5203], ["O", 0.5324, 0.3859, 0.4227], ["O", 0.6195, 0.8919, 0.5605], ["O", 0.463, 0.7568, 0.4788], ["Al", 0.9881, 0.4889, 0.5772], ["O", 0.3948, 0.5482, 0.5042], ["O", 0.2729, 0.0879, 0.5731], ["Al", 0.7944, 0.777, 0.1838], ["O", 0.1225, 0.382, 0.865], ["O", 0.4244, 0.4318, 0.2145], ["O", 0.0741, 0.1088, 0.4246], ["Al", 0.9223, 0.9951, 0.1865], ["Al", 0.5161, 0.4938, 0.5611], ["O", 0.0036, 0.2363, 0.0311], ["O", 0.6065, 0.0621, 0.1551], ["Al", 0.7718, 0.5583, 0.2484], ["Al", 0.3413, 0.0317, 0.7214], ["O", 0.8098, 0.1939, 0.6709], ["O", 0.2077, 0.5928, 0.8596], ["Al", 0.139, 0.5249, 0.1271], ["O", 0.5668, 0.4441, 0.0291], ["Si", 0.4876, 0.2002, 0.858], ["O", 0.491, 0.6577, 0.1066], ["O", 0.9291, 0.3517, 0.5566], ["O", 0.8973, 0.6071, 0.5307], ["Si", 0.4191, 0.3995, 0.7256], ["O", 0.2873, 0.4276, 0.7285], ["Si", 0.5547, 0.4134, 0.1579], ["O", 0.6585, 0.5429, 0.5243], ["Al", 0.5423, 0.4973, 0.8913], ["O", 0.9613, 0.9337, 0.8183], ["Al", 0.9566, 0.1907, 0.3689], ["Al", 0.9432, 0.8646, 0.9654], ["O", 0.9452, 0.1372, 0.2312], ["O", 0.4634, 0.3386, 0.6133], ["O", 0.3913, 0.1381, 0.1688], ["O", 0.031, 0.3117, 0.3092], ["Al", 0.0534, 0.7912, 0.2105], ["Al", 0.8922, 0.7198, 0.4262], ["O", 0.7453, 0.7222, 0.6907], ["O", 0.1068, 0.8767, 0.9479], ["O", 0.8633, 0.7384, 0.9207], ["O", 0.2769, 0.5734, 0.073], ["O", 0.8164, 0.4626, 0.3499], ["O", 0.5092, 0.5103, 0.7155], ["Al", 0.5775, 0.7487, 0.0374], ["Si", 0.2239, 0.857, 0.0309], ["O", 0.6605, 0.8255, 0.1312], ["O", 0.7001, 0.3211, 0.5179], ["O", 0.5898, 0.1277, 0.5746], ["Si", 0.3664, 0.6648, 0.4375], ["O", 0.6212, 0.7772, 0.9056], ["O", 0.5712, 0.2775, 0.184], ["Al", 0.4019, 0.3434, 0.3501], ["Al", 0.0493, 0.2511, 0.1729], ["Al", 0.3898, 0.5835, 0.1821], ["O", 0.4672, 0.964, 0.7199], ["O", 0.5076, 0.179, 0.99], ["O", 0.933, 0.8075, 0.1178], ["O", 0.8021, 0.9272, 0.2439], ["O", 0.0232, 0.7189, 0.3422], ["O", 0.0793, 0.5151, 0.6898], ["O", 0.6356, 0.4867, 0.2445], ["Al", 0.7568, 0.8532, 0.606], ["Al", 0.9024, 0.6181, 0.0167], ["O", 0.3743, 0.6473, 0.3052], ["Al", 0.1394, 0.3009, 0.9807], ["Si", 0.5225, 0.1612, 0.1238], ["O", 0.2605, 0.3417, 0.3766], ["O", 0.7547, 0.9711, 0.6977], ["O", 0.6862, 0.5619, 0.8622], ["Si", 0.8225, 0.2617, 0.551], ["O", 0.4759, 0.3452, 0.843], ["O", 0.3067, 0.7727, 0.964], ["O", 0.2724, 0.0295, 0.3576], ["O", 0.2076, 0.9635, 0.7572], ["O", 0.8268, 0.4975, 0.7107], ["O", 0.2581, 0.2173, 0.0029], ["O", 0.1645, 0.139, 0.1843], ["O", 0.0479, 0.9383, 0.2536], ["Al", 0.6842, 0.4355, 0.4133], ["Al", 0.7417, 0.2148, 0.8008], ["Al", 0.5966, 0.0125, 0.6635], ["Si", 0.3095, 0.6326, 0.9455], ["O", 0.7354, 0.3468, 0.8554], ["O", 0.1849, 0.7963, 0.1459], ["O", 0.7936, 0.6956, 0.3131], ["O", 0.086, 0.5006, 0.4634], ["O", 0.6029, 0.1559, 0.7991], ["O", 0.8555, 0.8323, 0.5052], ["O", 0.2366, 0.7029, 0.4593], ["Al", 0.1199, 0.0862, 0.5633], ["Al", 0.8827, 0.0535, 0.7284], ["O", 0.273, 0.9876, 0.0504], ["O", 0.4274, 0.1977, 0.4225], ["Al", 0.7719, 0.5949, 0.6145], ["Si", 0.2738, 0.1201, 0.0956], ["Al", 0.1395, 0.0468, 0.3045], ["Si", 0.7934, 0.471, 0.8404], ["Si", 0.1705, 0.4814, 0.7829], ["Si", 0.0991, 0.9762, 0.8352], ["O", 0.5771, 0.9, 0.3395], ["O", 0.0883, 0.0996, 0.8875]]}, "run_times": ["r²SCAN and HSE06 on the channel's crystal in our DFT code (8 atoms): 28 s on 16 vCPUs (AMD EPYC).", "melt and quench of the insulator on the channel with PET-MAD, 10 runs (267 atoms): 795 to 1,652 s each on 16 vCPUs (AMD EPYC, Intel Xeon).", "r²SCAN relaxation of the stack in our DFT code, 10 runs (267 atoms): 190 to 432 s each on 16 vCPUs (AMD EPYC, Intel Xeon).", "melt, quench and vibrations of the glass with PET-MAD, on its energy's gradient, 6 runs (122 atoms): 3,114 to 6,176 s each on 4 vCPUs (AMD EPYC, Intel Xeon).", "r²SCAN relaxation of the glass in our DFT code, 6 runs (122 atoms): 150 to 490 s each on 16 vCPUs (AMD EPYC, Intel Xeon).", "levels of the glass in our DFT code, once with HSE06 and twice with dielectric-dependent PBE0, 6 runs (122 atoms): 171 to 415 s each on 16 vCPUs (AMD EPYC, Intel Xeon)."]}